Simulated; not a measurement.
{"formula": "Fr2OsCl6", "space_group": "Fm-3m", "property": "band gap", "method": {"name": "HSE06, without phonons or spin–orbit coupling", "program": "dft", "known_error": "In our one test on a magnet of a 4d or 5d metal HSE06's gap was about 2 eV wider than the measured one, and in 44 magnetic insulators of 3d metals it missed by 0.7 eV on average."}, "notes": ["HSE06's band edges were sought on its k-mesh, at points where the ground state's bands lie at or near their edges, and where its own levels pointed to a narrower gap. So a place that symmetry doesn't fix is usually taken from those bands, and is only rough.", "HSE06 with spin–orbit coupling isn't set up here for magnets.", "Spin–orbit coupling, which is left out, may change this gap.", "Coordinates of k are in the reciprocal axes of the conventional cell.", "The remaining notes are on the crystal's structure and ground state.", "Nearly all the compounds of Fr from which the hull is built are copies of like elements' compounds, so a missing competing phase is likelier than usual.", "r²SCAN+rVV10 can choose the wrong magnetic order, or give one to a crystal that really has none."], "caution": "The crystal's structure or ground state is in some doubt; see the notes after the results.", "structure": {"cell": {"a": 10.289}, "sites": [["Fr", "8c", 0.25, 0.25, 0.25], ["Os", "4a", 0, 0, 0], ["Cl", "24e", 0.2281, 0, 0]], "relaxed_in": "r²SCAN+rVV10", "starting_structure": "a guess, made by putting other elements into another crystal's structure, with its cell estimated from like compounds, by learned potentials and a fit to DFT's volumes"}, "values": {"band_gap_eV": 1.6, "gap_type": "direct", "valence_top_at": "near k = (0.57, 0.25, 0.23)", "conduction_bottom_at": "near k = (0.57, 0.25, 0.23)", "least_direct_gap_eV": 1.6, "band_gap_with_spin_orbit_eV": null}, "ground_state": {"method": "r²SCAN+rVV10", "program": "dft", "energy_above_hull_meV_per_atom": 0, "band_gap_eV": 0.42, "magnetic_order": "ferromagnetic"}, "notes_on_the_results": {"notes": ["Both edges belong to the minority spin.", "The valence bands are as high at a point near k = (0.56, 0.5, 0.06), to within 0.01 eV.", "The remaining notes are on the crystal's structure and ground state.", "A distortion to a lower symmetry shifts atoms by up to 0.01 Å, which is averaged out in the structure that is given.", "The ground state leaves out spin–orbit coupling, which is strong on Os, and can change or remove the moments, and with them the order and any gap.", "By the formula's charges, its Os has four 5d electrons, and in an octahedron spin–orbit coupling usually leaves such an ion with no moment (J = 0). So the real crystal may well have no moments on Os, and no order of them. In our tests K₂OsBr₆ and Ba₂YIrO₆ kept their moments even with the coupling, though both are really non-magnetic (Warzanowski et al., doi:10.1103/PhysRevB.108.125120, 2023; and Hammerath et al., arXiv:1707.06027, 2017)."]}, "run_times": {"this_property": ["HSE06 single point with band energies (9 atoms, 3×3×3 k-mesh, bands at 6 k-points, spin-polarised): 3.0 min on 16 vCPUs (AMD EPYC)."]}}